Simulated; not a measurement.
{"formula": "MgZn2WN4", "space_group": "I-42m", "property": "lattice thermal conductivity", "of": {"temperature_K": 600}, "method": {"name": "the phonons' Boltzmann equation with three-phonon, four-phonon and isotope scattering, and wave-like tunnelling between branches, on forces from r²SCAN", "program": "Our DFT code, phono3py 4.13 and FourPhonon 1.3, with our own scripts for the force constants", "known_error": "In our test of r²SCAN near 300 K on 44 crystals that are bonded in three dimensions, it lay typically 13% above single crystals' measured values and 50% above polycrystals', and one in ten was off by a factor of 2."}, "notes": ["Mg and Zn are ordered here on sites with like surroundings, over which a real sample may mix them at random. The conductivity is the ordered model's. Scattering by disorder is left out, so the disordered alloy's may be several times lower, above all where it mixes unlike masses.", "The conductivity is a mean over directions, for the perfect lattice as it is at 0 K, whether or not that survives to this temperature.", "The force constants were fitted to the forces in 140 randomly displaced supercells, with Born charges found by perturbation theory in our DFT code with r²SCAN.", "The strongest bonds set the cubic forces' share, which says little of a loosely held atom.", "The carriers' medians are weighted by the heat that each mode carries, and that of the free path needn't be the product of the other two. These medians follow whichever modes still carry the heat, so more scattering can raise them.", "Branches are counted from the lowest at each wavevector.", "The phonons' mesh has 1,210 wavevectors, and a listed mode's share of the heat is that of all its equivalent wavevectors together. The modes nearest Γ also stand for the longer waves that the mesh misses, so their shares, and those of the lowest frequencies, depend on the mesh.", "Tunnelling between branches is in the conductivity, and is left out of the shares of the heat and of the medians.", "Wavevectors q are in the reciprocal axes of the conventional cell.", "The values leave out spin–orbit coupling.", "The remaining notes are on the crystal's structure and ground state.", "The gap in r²SCAN is typically 20 to 30% too narrow, by our tests."], "values": {"conductivity_W_per_m_K": 17, "conductivity_by_axis_W_per_m_K": {"a": 16, "b": 16, "c": 18}, "isotopically_pure_conductivity_W_per_m_K": 17, "conductivity_in_100_nm_grains_W_per_m_K": 8.5, "conductivity_by_axis_within_one_100_nm_grain_W_per_m_K": {"a": 8.4, "b": 8.4, "c": 8.8}, "frequency_below_which_heat_is_carried_in_100_nm_grains_cm-1": {"50%": 85, "90%": 142}, "percent_of_heat_by_the_lowest_three_branches_in_100_nm_grains": 87, "lattice_thermal_diffusivity_mm2_per_s": 5.5, "isochoric_heat_capacity_MJ_per_m3_K": 3.06, "heat_carriers": {"median_free_path_nm": 92, "median_speed_km_per_s": 3.2, "median_lifetime_ps": 26, "percent_of_heat_capacity_that_carries_half_the_heat": 1.0}, "frequency_below_which_heat_is_carried_cm-1": {"50%": 68, "90%": 116}, "percent_of_heat_by_frequency_cm-1": {"0 to 20": 2, "20 to 40": 19, "40 to 60": 22, "60 to 80": 20, "80 to 100": 21, "100 to 120": 8, "120 to 140": 3, "140 to 160": 2, "over 160": 4}, "percent_of_heat_by_branch": {"1": 34, "2": 37, "3": 22, "4": 1, "5": 1, "6": 1, "7 to 24": 3}, "modes_that_carry_the_most_heat": [{"branch": 3, "at": "q = (1/11, 0, 0)", "equivalent_wavevectors": 4, "frequency_cm-1": 37, "speed_km_per_s": 5.6, "lifetime_ps": 89, "percent_of_heat": 4.1}, {"branch": 3, "at": "q = (1/11, 0, 1/5)", "equivalent_wavevectors": 8, "frequency_cm-1": 59, "speed_km_per_s": 5.8, "lifetime_ps": 39, "percent_of_heat": 3.6}, {"branch": 2, "at": "q = (1/11, 0, 0)", "equivalent_wavevectors": 4, "frequency_cm-1": 24, "speed_km_per_s": 3.6, "lifetime_ps": 180, "percent_of_heat": 3.5}, {"branch": 2, "at": "q = (2/11, 1/11, 1/5)", "equivalent_wavevectors": 16, "frequency_cm-1": 50, "speed_km_per_s": 3.5, "lifetime_ps": 45, "percent_of_heat": 2.1}, {"branch": 1, "at": "q = (1/11, 0, 0)", "equivalent_wavevectors": 4, "frequency_cm-1": 20, "speed_km_per_s": 3.2, "lifetime_ps": 140, "percent_of_heat": 2.0}, {"branch": 2, "at": "q = (1/11, 0, 1/5)", "equivalent_wavevectors": 8, "frequency_cm-1": 39, "speed_km_per_s": 3.8, "lifetime_ps": 48, "percent_of_heat": 1.9}, {"branch": 1, "at": "q = (0, 0, 1/5)", "equivalent_wavevectors": 2, "frequency_cm-1": 26, "speed_km_per_s": 3.5, "lifetime_ps": 170, "percent_of_heat": 1.9}, {"branch": 2, "at": "q = (0, 0, 1/5)", "equivalent_wavevectors": 2, "frequency_cm-1": 26, "speed_km_per_s": 3.5, "lifetime_ps": 170, "percent_of_heat": 1.9}], "heat_capacity_weighted_anharmonic_linewidth_percent_of_frequency": 2.2, "cubic_forces_at_classical_thermal_displacements_percent_of_harmonic": 22, "four_phonon_percent_of_heat_carrying_phonons_scattering": 11, "tunnelling_percent_of_conductivity": 2}, "structure": {"cell": {"a": 4.699, "c": 8.965}, "sites": [["Mg", "2a", 0, 0, 0], ["Zn", "4d", 0, 0.5, 0.25], ["W", "2b", 0, 0, 0.5], ["N", "8i", 0.2305, 0.2305, 0.3804]], "relaxed_in": "r²SCAN", "starting_structure": "a calculated one from the Alexandria database"}, "ground_state": {"method": "r²SCAN", "program": "our DFT code", "energy_above_hull_meV_per_atom": 10, "magnetic_order": "none"}, "repeats": [{"of": "the phonons' Boltzmann equation", "report": ["Lattice thermal conductivity at 600 K: 17.0 W/(m K), as a mean over directions. phono3py solved the phonons' Boltzmann equation with three-phonon and isotope scattering, and FourPhonon's rates of four-phonon scattering. The force constants were fitted to the forces of VASP's r²SCAN in 140 randomly displaced supercells, with Born charges found by perturbation theory in our DFT code with r²SCAN. VASP repeated the displaced supercells, on our DFT code's structure, and its restoring forces differ by 1.6%. The whole fit was made again, to its forces alone.", "It is 16.4 in the plane of a and b, and 18.2 along c.", "The heat capacity is 3.05 MJ/(m³ K). In displacements as large as classical thermal motion's, the cubic forces are 22% of the harmonic ones. The strongest bonds set that figure, which says little of a loosely held atom. Over all the modes, most of which carry little heat, the phonons' widths are on average 2.1% of their frequencies. Four-phonon collisions make 11% of the scattering of those that carry the heat.", "Half of the heat is carried by phonons below 68 cm⁻¹, and nine tenths below 116, in a spectrum that reaches 905 and whose widest gap runs from 575 to 725. Half is carried by free paths of over 93 nm, in modes that hold 1.1% of the heat capacity. Half is carried by phonons that are faster than 3.2 km/s, and half by those that live longer than 26 ps. These medians follow whichever modes still carry the heat, so more scattering can raise them.", "It would be 13% higher without four-phonon scattering, 2% higher with one isotope of each element, and the same by relaxation times. Tunnelling between modes gives 2% of it, or 0.26 W/(m K), which is left out of the shares of the heat above. Our own correction for the longest sound waves, which phono3py's mesh samples poorly, gives 12% of it. In grains of 100 nm, whose walls scatter every phonon, it is 8.63 W/(m K), or 51% as much. That includes 0.27 W/(m K) of tunnelling, which was calculated again with the walls' scattering added to the modes' widths.", "Any Born charges are our DFT code's, and the same programs solved the Boltzmann equation for both."], "run_times": {"this_calculation": ["phono3py and FourPhonon, phonon Boltzmann transport with three-phonon scattering and randomly sampled four-phonon processes, after a fit of force constants to given forces (8 atoms, 1,210 three-phonon q-points): 2.5 min on 16 vCPUs (AMD EPYC)."]}}], "notes_on_the_results": {"notes": ["The conductivity would be 12% higher without four-phonon scattering, and unchanged in the relaxation-time approximation.", "Our own correction for the longest sound waves, which phono3py's mesh samples poorly, gives 12% of the conductivity.", "The grains' walls are taken to scatter every phonon. The conductivity in grains includes 0.27 W/(m K) of tunnelling, which was calculated again with the walls' scattering added to the modes' widths. The values by axis within one grain include tunnelling.", "By the fitted force constants, the lowest optical mode at Γ is 157 cm⁻¹, moving the atoms mostly along c, with 97% of its kinetic energy on Zn; and the lowest mode of the waves that double the cell, at q = (1/2, 0, 1/2), is 94 cm⁻¹, with 55% of its kinetic energy on W, 35% on Zn and 10% on N. A mode can be low because its atoms are heavy, so these shares needn't show which atom is held most loosely.", "A separate calculation of its harmonic spectrum, by frozen waves, found no imaginary mode at its own wavevectors."]}, "run_times": {"this_property": ["Our DFT code, r²SCAN single point, 142 runs: from 8 s (24 atoms, 12 k-points) to 25 s (40 atoms, 12 k-points) on 4 vCPUs (AMD EPYC), summing to 34 min.", "Our DFT code, r²SCAN single point, 2 runs (40 atoms, 16 k-points): 10 s each on 16 vCPUs (AMD EPYC).", "Our DFT code, r²SCAN DFPT permittivity and Born charges with their ground state (8 atoms, 147 k-points, further k-points of its own for the field's response): 16 s on 4 vCPUs (AMD EPYC).", "phono3py and FourPhonon, phonon Boltzmann transport with three-phonon scattering and randomly sampled four-phonon processes, after a fit of force constants to given forces (8 atoms, 1,210 three-phonon q-points): 2.6 min on 16 vCPUs (AMD EPYC)."]}}